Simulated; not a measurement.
{"formula": "NiGa2S4", "space_group": "C2", "property": "magnetic ground state among collinear orders", "method": {"name": "r²SCAN", "program": "dft", "known_error": "On insulators without a U in our tests, it told rightly whether a magnet has a net moment or is an antiferromagnet in 124 of 135, missed measured ordered moments by 0.4 μB on average, and gave an order to 9 of 22 that really have none. Its competing phases and elements may have used any of our builds. Put on one zero, their energies agreed within 0.13 meV per atom in nine of ten, but about one magnetic run in fifty ended in another state."}, "notes": ["The moments are spins alone, and a site's is that within a sphere whose radius is about 0.4 of its atom's shortest bond.", "A label such as S2 counts that element's sites, in the structure's order."], "caution": "Some of these results are doubtful; see the notes after them.", "structure": {"cell": {"a": 7.364, "b": 10.14, "c": 5.288, "beta": 133.08}, "sites": [["Ni", "2a", 0, 0, 0], ["Ga", "2a", 0, 0.4832, 0], ["Ga", "2b", 0, 0.7386, 0.5], ["S", "4c", 0.244, 0.8572, 0.0029], ["S", "4c", 0.2492, 0.6098, 0.489]], "relaxed_in": "r²SCAN", "starting_structure": "a calculated one from the Alexandria database"}, "values": {"magnetic_order": "antiferromagnetic", "kind_of_order_is_decided_in_this_method": true, "net_moment_μB_per_formula_unit": 0.0, "site_moments_μB": {"Ni": [1.41, -1.41], "S2": [0.05, -0.05], "S1": [0.07, -0.07]}, "list_of_orders_from_another_structure_or_filling": [{"order": "spins opposed in 3/4 of the Ni–Ni pairs at 5.29 Å, half at 6.32 Å and half at 7.48 Å", "energy_meV_per_magnetic_atom": -151}, {"order": "the ground state's order (spins opposed in half of the Ni–Ni pairs at 5.29 Å, 1/4 at 6.32 Å and half at 7.48 Å)", "energy_meV_per_magnetic_atom": -151}, {"order": "spins opposed in half of the Ni–Ni pairs at 5.29 Å, half at 6.32 Å and all at 7.48 Å", "energy_meV_per_magnetic_atom": -149}, {"order": "spins opposed in half of the Ni–Ni pairs at 5.29 Å, half at 6.32 Å and half at 7.48 Å", "energy_meV_per_magnetic_atom": -143}, {"order": "spins opposed in all of the Ni–Ni pairs at 5.29 Å, half at 6.32 Å and none at 7.48 Å", "energy_meV_per_magnetic_atom": -136}, {"order": "parallel spins", "energy_meV_per_magnetic_atom": 0}]}, "ground_state": {"method": "r²SCAN", "program": "dft", "energy_above_hull_meV_per_atom": 52}, "notes_on_the_results": {"notes": ["By their coarse meshes of k-points, the list's energies can be several meV off.", "The crystal's relaxation began in space group I-4 with 7 atoms in the primitive cell, and didn't keep that symmetry.", "The crystal lies 52 meV per atom above another structure of this formula, one from the Materials Project in space group P-3m1.", "Spins are opposed in half of the Ni–Ni pairs at 5.29 Å and in half at 5.39 Å.", "This is the lowest state found from ten collinear starts. The list's distances and energies, per Ni, are from rougher runs with fewer k-points, on the structure to which parallel spins first relaxed. With the two compared states relaxed and with the full k-points, this state lies 6.7 meV per Ni below parallel spins. The order that is lowest in the list ends 5.1 meV per Ni above this one. The list leaves out further states, from +5.9 up. In the list, the state at 0 is a metal.", "Parallel spins gain 246 meV per Ni on leaving the crystal's symmetry, under which the electrons share a degenerate level's orbitals equally. That comes from filling some of those orbitals rather than others, together with the distortion, and mostly from the filling if the atoms hardly move. The comparison of the orders allows for it.", "The list is from before parallel spins gained 246 meV per Ni, so its differences hold much of that gain, and aren't couplings of the spins.", "Without a U, the gap in r²SCAN of a compound with moments on an open d shell can be several times too narrow."]}}